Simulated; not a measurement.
{"material": "amorphous Ti₃₈Nb₃₆Ge₂₆ oxide", "family": "optical oxide films and glasses", "design": {"base": "Ti", "second": "Ge", "second_percent": 26, "third": "Nb", "third_percent": 36, "fourth": null, "fourth_percent": 0}, "nominal_atomic_percent": {"Ge": 8.18, "Nb": 11.32, "O": 68.55, "Ti": 11.95}, "method": "One cell of this glass, which learned potentials quenched from the melt and DFT then relaxed. One cell's values scatter about the glass's. Springs kept the hot anions from pairing. So fast a quench leaves more disorder than a real glass has, and the composition may really crystallise or unmix. VASP then calculated the cells in r²SCAN+rVV10 at one k-point, without spin. A cell counts as relaxed if no force is over 0.15 eV/Å. A learned potential proposes how the ions follow a strain or a field, and directions in which it slides are pinned. That can leave one cell's modulus a fifth too high. The moduli are Voigt's averages, an upper bound. Neighbours are counted within 1.32 times the cation's usual distance to its three nearest anions, and their means are over the cations. The mean bond length averages each kind of bond's median. The formation energy is from the elements' crystals and molecules, whose runs had their own cutoff and k-meshes, with no correction. The electrons' responses are plain r²SCAN's. The spectrum is of independent electrons on a finer mesh, with the empty bands raised by HSE06's shift. Tauc's line is fitted where α is 30,000 to 200,000 per cm, and no gap is given where it ends well below the cells' lowest transitions. The index is at 633 nm, from ε∞ in a finite field, with that spectrum's dispersion.", "check_against_measurements": {"summary": "Against measurements on dense films and bulk glasses of oxides and oxynitrides, this method's mean error, and its root-mean-square error in a change, were: density 1% low and 5% (45 cases); Young's modulus 18% low and 21% (29 cases); index 1% high and 3% (34 cases); dielectric constant κ 3% low and 37% (76 cases); Tauc gap 13% low and 23% (31 cases, and 1 with no value). Over amorphous materials of all sorts, they were 1% high and 2% for 50 bond lengths, and 1% high and 13% for 53 coordination numbers. No formation energy or thermal conductivity was compared.", "properties": {"density": {"bar": "met", "least_change_taken_as_resolved": "12%"}, "Young's modulus": {"bar": "missed, with an error in a change of 21% (23% among films), against a bar of 11% and 64% for predicting no change", "least_change_taken_as_resolved": "26%"}, "refractive index": {"bar": "missed, with an error in a change of 4.1% among films, against a bar of 3.5% and 19% for predicting no change", "least_change_taken_as_resolved": "7%"}, "dielectric constant κ": {"bar": "missed, with an error in a change of 37% (45% among films), against a bar of 15% and 90% for predicting no change", "least_change_taken_as_resolved": "57%"}, "Tauc gap": {"bar": "missed, with an error in a change of 23%, against a bar of 9% and 39% for predicting no change", "least_change_taken_as_resolved": "26%"}, "mean bond length": {"bar": "missed, with an error in a change of 2.7% among films, against a bar of 2% and 22% for predicting no change", "least_change_taken_as_resolved": "4%"}, "mean coordination number": {"bar": "missed, with an error in a change of 13% (15% among films), against a bar of 10% and 69% for predicting no change", "least_change_taken_as_resolved": "17%"}}}, "atoms_in_the_cell": {"Ge": 9, "Nb": 10, "O": 67, "Ti": 12}, "density_g_per_cm3": 4.103, "youngs_modulus_gpa": 76.003, "mean_coordination": 5.226, "mean_bond_length_angstrom": 1.898, "formation_energy_ev_per_atom": -2.677, "bulk_modulus_gpa": 49.469, "shear_modulus_gpa": 30.55, "failures": [], "structure_from_the_learned_potential": {"cubic_cell_side_angstrom": 11.026, "positions_angstrom": {"Ge": [[9.114, 2.546, 10.049], [7.986, 0.793, 3.158], [5.485, 8.898, 1.687], [4.615, 0.725, 8.574], [2.304, 9.367, 9.357], [9.499, 8.559, 6.465], [0.242, 0.631, 9.696], [7.426, 5.249, 1.976], [5.363, 6.426, 7.492]], "Nb": [[1.801, 7.263, 1.044], [5.478, 2.784, 3.384], [8.132, 7.757, 3.572], [5.001, 5.654, 0.085], [10.489, 5.112, 0.432], [9.902, 2.901, 5.095], [6.668, 0.583, 0.139], [0.633, 5.619, 4.019], [1.82, 2.189, 7.274], [0.635, 0.068, 4.823]], "O": [[8.21, 6.97, 1.774], [1.157, 6.161, 5.712], [6.788, 3.657, 2.339], [5.85, 10.999, 7.488], [7.056, 5.511, 0.092], [8.826, 5.563, 7.479], [5.451, 10.508, 1.06], [0.147, 3.022, 6.696], [4.212, 7.175, 4.549], [9.291, 9.024, 3.03], [8.185, 3.439, 5.684], [10.321, 7.001, 3.779], [2.457, 8.677, 10.965], [7.161, 10.343, 9.922], [9.142, 4.66, 1.592], [6.095, 7.993, 0.326], [9.71, 1.201, 9.104], [1.629, 1.343, 3.969], [2.299, 8.085, 8.199], [2.508, 4.92, 3.604], [1.861, 9.481, 4.549], [5.654, 8.167, 7.584], [3.682, 10.421, 9.201], [3.736, 1.971, 7.8], [6.52, 8.626, 3.109], [7.983, 1.987, 0.2], [5.029, 4.477, 4.15], [10.508, 7.516, 7.412], [7.529, 10.922, 4.63], [0.754, 10.125, 9.046], [1.38, 1.837, 9.135], [5.48, 1.385, 9.967], [0.359, 8.572, 1.602], [10.999, 0.294, 0.369], [9.157, 8.961, 0.214], [0.414, 3.618, 3.937], [10.196, 1.034, 5.5], [3.741, 2.528, 2.833], [6.417, 1.248, 2.487], [0.621, 5.564, 1.878], [5.982, 5.636, 8.973], [3.596, 6.252, 9.893], [3.876, 8.81, 2.367], [9.062, 2.117, 3.518], [6.379, 5.673, 6.297], [9.297, 6.152, 10.334], [2.683, 3.106, 5.739], [0.989, 5.218, 8.231], [5.612, 1.802, 5.057], [3.402, 6.269, 1.444], [10.56, 3.409, 10.643], [10.027, 5.029, 5.312], [8.18, 3.692, 9.15], [1.585, 0.541, 6.588], [7.763, 5.745, 3.826], [1.724, 7.346, 3.237], [0.925, 6.426, 10.667], [11.025, 10.578, 3.08], [7.682, 7.66, 9.153], [5.663, 5.982, 2.08], [8.383, 9.584, 7.332], [10.563, 9.351, 5.354], [3.731, 5.915, 7.239], [4.665, 10.071, 4.913], [8.43, 10.954, 1.69], [4.686, 3.986, 0.217], [8.335, 7.567, 5.521]], "Ti": [[10.821, 5.767, 7.008], [7.882, 5.452, 9.134], [5.958, 0.13, 5.559], [8.011, 5.295, 5.701], [4.176, 5.844, 3.326], [0.288, 8.575, 3.515], [10.106, 10.095, 1.375], [6.985, 9.173, 8.39], [8.011, 7.642, 11.024], [3.552, 8.824, 4.163], [2.347, 3.055, 4.018], [2.494, 6.318, 8.503]]}}, "structure_relaxed_by_dft": {"cubic_cell_side_angstrom": 10.933, "positions_angstrom": {"Ge": [[8.958, 2.501, 9.915], [7.907, 0.687, 3.108], [5.441, 8.795, 1.667], [4.558, 0.853, 8.49], [2.261, 9.333, 9.195], [9.528, 8.324, 6.536], [0.198, 0.642, 9.566], [7.397, 5.209, 1.957], [5.241, 6.43, 7.442]], "Nb": [[1.819, 7.243, 1.002], [5.43, 2.764, 3.355], [8.091, 7.707, 3.586], [4.982, 5.622, 0.064], [10.422, 5.063, 0.368], [9.733, 2.87, 4.944], [6.593, 0.581, 0.188], [0.619, 5.568, 3.915], [1.826, 2.719, 7.419], [0.716, 0.111, 5.165]], "O": [[8.19, 6.934, 1.757], [1.206, 5.853, 5.671], [6.734, 3.609, 2.296], [5.789, 0.073, 7.424], [7.021, 5.391, 0.087], [8.743, 5.365, 7.407], [5.324, 10.396, 1.017], [10.898, 3.235, 6.629], [4.197, 7.082, 4.581], [9.239, 8.976, 3.031], [8.018, 3.404, 5.506], [10.271, 7.0, 3.804], [2.41, 8.68, 10.821], [7.109, 10.23, 9.87], [9.126, 4.619, 1.591], [6.086, 7.912, 0.307], [9.553, 1.157, 8.964], [1.653, 1.239, 4.037], [2.232, 8.019, 8.066], [2.479, 4.845, 3.501], [1.865, 9.432, 4.625], [5.564, 8.162, 7.542], [3.587, 10.444, 9.028], [3.669, 2.202, 7.851], [6.479, 8.567, 3.097], [7.932, 1.967, 0.261], [4.991, 4.439, 4.136], [10.518, 7.129, 7.33], [7.488, 10.78, 4.62], [0.693, 10.059, 8.864], [1.291, 1.922, 9.081], [5.452, 1.424, 9.899], [0.415, 8.516, 1.625], [0.015, 0.353, 0.351], [9.217, 8.879, 0.19], [0.369, 3.559, 3.784], [10.051, 1.069, 5.491], [3.711, 2.501, 2.753], [6.336, 1.177, 2.458], [0.628, 5.635, 1.81], [5.878, 5.599, 8.909], [3.623, 6.411, 9.817], [3.825, 8.664, 2.35], [8.989, 2.036, 3.371], [6.276, 5.663, 6.267], [9.249, 6.08, 10.209], [2.551, 3.139, 5.657], [1.314, 4.707, 8.072], [5.533, 1.78, 5.022], [3.376, 6.219, 1.415], [10.421, 3.388, 10.445], [9.891, 4.994, 5.148], [7.949, 3.592, 9.039], [1.508, 0.893, 6.659], [7.689, 5.712, 3.778], [1.776, 7.315, 3.27], [1.023, 6.324, 10.447], [0.031, 10.506, 3.109], [7.623, 7.549, 9.057], [5.624, 5.944, 2.057], [8.429, 9.431, 7.355], [10.53, 9.259, 5.451], [3.626, 5.856, 7.234], [4.627, 9.96, 4.868], [8.324, 10.778, 1.62], [4.534, 3.978, 0.141], [8.295, 7.45, 5.538]], "Ti": [[10.806, 5.312, 6.872], [7.756, 5.377, 9.054], [5.906, 0.12, 5.52], [7.897, 5.272, 5.666], [4.128, 5.798, 3.3], [0.331, 8.6, 3.558], [10.131, 10.088, 1.458], [6.962, 9.098, 8.353], [8.046, 7.634, 10.927], [3.506, 8.706, 4.151], [2.268, 2.959, 3.91], [2.416, 6.274, 8.546]]}}, "run_times": ["melt and quench on the learned potential PET-MAD-S 1.6 (with VASP's single points, to correct its pressure), 6 runs (98 to 102 atoms): 4,888 to 8,259 s each on 4 vCPUs (AMD EPYC, Intel Xeon).", "r²SCAN+rVV10 relaxation in VASP, 6 runs (98 to 102 atoms): 801 to 4,302 s each on 16 vCPUs (AMD EPYC, Intel Xeon).", "r²SCAN response to a field in VASP, 4 runs (98 to 102 atoms): 2,058 to 2,855 s each on 16 vCPUs (AMD EPYC, Intel Xeon).", "r²SCAN+rVV10 force constants in VASP, 4 runs (98 to 102 atoms): 1,522 to 2,235 s each on 16 vCPUs (AMD EPYC, Intel Xeon).", "r²SCAN+rVV10 elastic constants in VASP, 6 runs (98 to 102 atoms): 1,863 to 3,617 s each on 16 vCPUs (AMD EPYC, Intel Xeon).", "HSE06 levels in VASP, 4 runs (98 to 102 atoms): 302 to 402 s each on 16 vCPUs (AMD EPYC, Intel Xeon).", "r²SCAN optical spectrum in VASP, 4 runs (98 to 102 atoms): 947 to 1,424 s each on 16 vCPUs (AMD EPYC, Intel Xeon)."]}